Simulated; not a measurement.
{"formula": "Sc4PNS2", "space_group": "P2/m", "property": "Bader charges", "method": {"name": "r²SCAN, with Bader's analysis of the density", "program": "our DFT code", "known_error": "In our tests on over 100 crystals, our DFT code's and VASP's mean charges of an element differed by 0.01 e in the median, and by about 0.3 e at most, in perchlorates, where our DFT code's match a calculation with all the electrons."}, "notes": ["Sites are numbered by element in the order of the structure's list, and are given only where an element's atoms differ by 0.05 e or more.", "A Bader charge is not an oxidation state: in a salt it's usually smaller, and in an alloy it also counts how the atoms share the space.", "Our own script averages the atoms' charges, and gives any maximum of the density on a bond between two like atoms of a non-metal or metalloid to those atoms.", "Electrons between the atoms, as in an electride, count as an atom's unless the density has a maximum there."], "structure": {"cell": {"a": 6.204, "b": 3.555, "c": 6.282, "beta": 108.99}, "sites": [["Sc", "2m", 0.2815, 0, 0.7857], ["Sc", "2n", 0.2676, 0.5, 0.2231], ["P", "1a", 0, 0, 0], ["N", "1e", 0.5, 0.5, 0], ["S", "1f", 0, 0.5, 0.5], ["S", "1g", 0.5, 0, 0.5]], "relaxed_in": "r²SCAN", "starting_structure": "a calculated one from the Alexandria database"}, "values": {"mean_charges_e": {"Sc": 1.7, "P": -1.87, "N": -1.99, "S": -1.47}, "charges_of_unlike_sites_e": {"S1": -1.42, "S2": -1.52}, "mean_basin_volumes_Å3": {"Sc": 10.2, "P": 24.6, "N": 16.8, "S": 24.3}}, "ground_state": {"method": "r²SCAN", "program": "our DFT code", "energy_above_hull_meV_per_atom": 107, "magnetic_order": "none"}, "run_times": {"this_property": ["Our DFT code, r²SCAN single point with Bader charges (8 atoms, 686 k-points): 6 s on 16 vCPUs (AMD EPYC)."]}}